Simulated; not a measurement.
{"formula": "ScSbS3", "space_group": "P2_1/m", "property": "Seebeck coefficient against doping and temperature", "of": {"carriers": "holes"}, "method": {"name": "Boltzmann equation at a constant relaxation time, on HSE06's bands with spin–orbit coupling, as our own script fitted them to its levels and r²SCAN's", "program": "The DFT code and BoltzTraP2 26.3.1", "known_error": "In our tests on 16 doped crystals with gaps under 1 eV in r²SCAN, it missed 66 measured coefficients by 20 μV/K in the median, and nine in ten by under 70. Our checks add no k-points between the lines that a note describes, so a value can occasionally be off by several times what they show, above all where many bands cross near an edge, as in a supercell."}, "notes": ["Each mass is that of one parabolic band with as many holes and the same conductivity or Seebeck coefficient.", "The values without an axis are for grains of all orientations side by side. In so low a symmetry the axes are the conductivity's principal ones, which are found anew at each doping and temperature.", "While one sign of carrier conducts, the coefficient depends on how the relaxation time changes with energy, and not on its length. The second set of values has scattering in proportion to the density of states, which in doped crystals missed measurements by more, nearly always falling short, and sometimes had the wrong sign.", "The highest power factor is sought among the dopings of 10¹⁷ to 10²¹ per cm³ that give the coefficient the carriers' own sign, and leave the Fermi level within 0.5 eV of the gap.", "Doping only moves the Fermi level in the static crystal's bands, which is crude at 10²¹ per cm³. Phonon drag and polarons are left out, and whether the crystal can be so doped or so heated isn't calculated.", "The remaining notes are on the crystal's structure and ground state.", "Without spin–orbit coupling, a narrow gap in r²SCAN+rVV10 of a compound of Sb, Te, Hg or Tl can be too wide as well as too narrow."], "structure": {"cell": {"a": 6.814, "b": 3.745, "c": 9.112, "beta": 90.61}, "sites": [["Sc", "2e", 0.068, 0.25, 0.1784], ["Sb", "2e", 0.4193, 0.25, 0.8013], ["S", "2e", 0.0942, 0.25, 0.6704], ["S", "2e", 0.4033, 0.25, 0.3361], ["S", "2e", 0.7871, 0.25, 0.9872]], "relaxed_in": "r²SCAN+rVV10", "starting_structure": "a calculated one from the Alexandria database"}, "values": {"net_doping_per_cm3": [1e+18, 1e+19, 1e+20, 1e+21], "seebeck_coefficient_microvolt_per_K": {"300 K": [440, 246, 85, 19], "600 K": [528, 331, 150, 37], "900 K": [580, 384, 195, 54]}, "seebeck_coefficient_with_scattering_by_density_of_states_microvolt_per_K": {"300 K": [400, 207, 53, 14], "600 K": [479, 282, 102, 23], "900 K": [526, 330, 142, 28]}, "seebeck_coefficient_by_axis_microvolt_per_K": {"best conducting": {"300 K": [437, 242, 83, 16], "600 K": [524, 328, 147, 32], "900 K": [577, 380, 192, 45]}, "second": {"300 K": [432, 237, 103, 26], "600 K": [506, 309, 179, 51], "900 K": [615, 420, 229, 72]}, "third": {"300 K": [466, 270, 73, -14], "600 K": [560, 363, 121, -18], "900 K": [544, 346, 151, -4]}}, "conductivity_over_relaxation_time_1e18_per_ohm_m_s": {"300 K": [0.048, 0.48, 4.5, 28], "600 K": [0.045, 0.45, 4.2, 28], "900 K": [0.041, 0.41, 3.9, 27]}, "conductivity_over_relaxation_time_by_axis_1e18_per_ohm_m_s": {"best conducting": {"300 K": [0.084, 0.83, 7.6, 45], "600 K": [0.076, 0.76, 7.0, 44], "900 K": [0.069, 0.68, 6.4, 42]}, "second": {"300 K": [0.036, 0.35, 3.0, 35], "600 K": [0.03, 0.29, 3.1, 35], "900 K": [0.031, 0.31, 3.2, 34]}, "third": {"300 K": [0.025, 0.25, 3.0, 4.3], "600 K": [0.029, 0.29, 2.5, 4.6], "900 K": [0.024, 0.23, 2.0, 4.8]}}, "undoped_seebeck_coefficient_microvolt_per_K": {"600 K": 119, "900 K": 76}, "undoped_seebeck_coefficient_with_scattering_by_density_of_states_microvolt_per_K": {"600 K": 532, "900 K": 336}, "undoped_seebeck_coefficient_by_axis_microvolt_per_K": {"best conducting": {"600 K": -647, "900 K": -409}, "second": {"600 K": 701, "900 K": 484}, "third": {"600 K": 953, "900 K": 680}}, "undoped_conductivity_over_relaxation_time_1e18_per_ohm_m_s": {"600 K": 1.5e-05, "900 K": 0.0018}, "undoped_conductivity_over_relaxation_time_by_axis_1e18_per_ohm_m_s": {"best conducting": {"600 K": 2.1e-05, "900 K": 0.0026}, "second": {"600 K": 1.9e-05, "900 K": 0.0022}, "third": {"600 K": 6.5e-06, "900 K": 0.00065}}, "undoped_carriers_of_each_sign_per_cm3": {"600 K": 190000000000000.0, "900 K": 2.5e+16}, "fermi_level_below_the_valence_band_top_eV": {"300 K": [-0.07, 0.0, 0.11, 0.44], "600 K": [-0.19, -0.07, 0.09, 0.44], "900 K": [-0.34, -0.16, 0.05, 0.43]}, "conductivity_mass_in_electron_masses": {"300 K": [0.58, 0.59, 0.62, 0.99], "600 K": [0.63, 0.63, 0.67, 1.0], "900 K": [0.68, 0.69, 0.72, 1.0]}, "seebeck_mass_in_electron_masses": {"300 K": [0.66, 0.66, 0.65, 0.62], "600 K": [0.65, 0.65, 0.66, 0.62], "900 K": [0.66, 0.66, 0.66, 0.6]}, "highest_power_factor_over_relaxation_time_1e10_W_per_m_K2_s": {"300 K": 3.7, "600 K": 9.5, "900 K": 16}, "doping_at_that_power_factor_per_cm3": {"300 K": 4e+19, "600 K": 1e+20, "900 K": 2e+20}, "seebeck_coefficient_at_that_power_factor_microvolt_per_K": {"300 K": 138, "600 K": 144, "900 K": 153}, "gap_of_these_bands_eV": 1.31}, "ground_state": {"method": "r²SCAN+rVV10", "program": "dft", "energy_above_hull_meV_per_atom": 48, "magnetic_order": "none"}, "notes_on_the_results": {"notes": ["The bands are r²SCAN's, corrected by a fit to HSE06's own levels at 51 k-points. Near the edges the fit misses a point that is left out of it by about 4 meV, on average.", "The bands have a gap of 1.31 eV, against a gap of 0.89 eV in r²SCAN with spin–orbit coupling.", "Within 0.3 eV of their top, the valence bands have maxima at the zone-boundary point k = (0.5, 0, 0) (one valley). Here k is in the reciprocal axes of the conventional cell. Valleys with a barrier of under 15 meV between them count as one. Where two bands cross, the interpolation can make the crossing look like a valley.", "The sums count the calculated bands' states within 1.2 eV of the band edges, with BoltzTraP2's limit on the Fermi function's argument (fd._FD_XMAX) set to 60. For the second set, our script finds the mean squared velocity at each energy in bins of 0.005 meV, on up to eight randomly shifted k-meshes.", "BoltzTraP2 interpolated the bands from 700 k-points that symmetry leaves distinct, and misses further points near the edges by about 1 meV. The crystal's lattice planes lie up to 9.1 Å apart, so each k-point near a band edge was put on a line of 12 across the zone, at right angles to those planes. As a check, the sums were repeated with lines of half as many, and with a Fourier series that is smoother from one line to the next, each time with other random shifts. That changes the given tables of Seebeck coefficients and conductivities by 1% or less, with a coefficient's size taken as at least 86 μV/K and at most 500.", "The undoped values hang on the gap, and the coefficient above all on the assumption that electrons and holes have the same relaxation time. At 600 and 900 K they hold only for a perfect crystal, since a real one's defects can outnumber so few carriers. At 300 K so few carriers cross the gap that they aren't given."]}, "run_times": {"this_property": ["r²SCAN single point, 2 runs (10 atoms): 8 s (36 k-points) and 8 s (168 k-points) on 4 vCPUs (Intel Xeon).", "r²SCAN single point with band energies (10 atoms, 108 k-points, bands at 158 k-points): 21 s on 4 vCPUs (Intel Xeon 6975P-C).", "r²SCAN single point with band energies (10 atoms, 108 k-points, bands at 10 k-points): 4 s on 16 vCPUs (AMD EPYC).", "r²SCAN+SOC single point with band energies, 9 runs (10 atoms, 96 k-points): from 10 s (bands at 8 k-points) to 2.2 min (bands at 111 k-points) on 16 vCPUs, summing to 6.3 min.", "Gaussian-process model of a hybrid's correction to the bands, 3 runs: 1 to 2 s each on 4 vCPUs (AMD EPYC), summing to 4 s.", "HSE06+SOC single point with band energies, 2 runs (10 atoms, 18 k-points, light settings): 2.5 min (bands at 19 k-points) and 2.5 min (bands at 24 k-points) on 16 vCPUs (AMD EPYC).", "BoltzTraP2, band interpolation and Boltzmann transport, 3 runs (10 atoms, 6 bands): from 12 s (541 irreducible k-points) to 16 s (700 irreducible k-points) on 4 vCPUs (AMD EPYC), summing to 41 s.", "BoltzTraP2, band interpolation and search for valleys (10 atoms, 6 bands, 373 irreducible k-points): 4 s on 4 vCPUs (AMD EPYC).", "Together these used 3.1 vCPU-hours."]}}